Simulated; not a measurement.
{"formula": "LaMgMnGe2", "space_group": "I-4m2", "property": "magnetic moments under pressure", "method": {"name": "r²SCAN, from cells of slightly less and more volume with the shape and atoms relaxed, at 0 K", "program": "dft", "known_error": "In our tests of r²SCAN on three strongly magnetic metals, the net moment's fall with pressure was within 12% of the measured one in two of them, but three times too small in YFe₂, and in 29 crystals whose d ln m/d ln V was 1 or more, another meta-GGA found no magnetic order in half, and typically differed by a factor of two in the rest."}, "notes": ["The remaining notes are on the crystal's structure and ground state.", "r²SCAN can give a metal moments that are too large, or that the real one lacks, and can choose the wrong order."], "values": {"log_moment_slope_with_log_volume": 0.47, "hydrostatic_bulk_modulus_GPa": 72.4}, "structure": {"cell": {"a": 4.298, "c": 11.326}, "sites": [["La", "2a", 0, 0, 0], ["Mg", "2c", 0, 0.5, 0.25], ["Mn", "2d", 0, 0.5, 0.75], ["Ge", "4e", 0, 0, 0.3857]], "relaxed_in": "r²SCAN", "starting_structure": "a calculated one from the Open Quantum Materials Database"}, "ground_state": {"method": "r²SCAN", "program": "dft", "energy_above_hull_meV_per_atom": 18, "magnetic_order": "ferromagnetic"}, "notes_on_the_results": {"notes": ["With 2% less and more volume (steps of 0.02 in ln V), and the shape and atoms relaxed, in the same magnetic order, the pressure changes by +1.51 and −1.38 GPa, which is a bulk modulus of 72.4 GPa. Each 1% of volume changes a by 0.32% and c by 0.36%.", "The integral of the spin density's size, which is 0.95 μB per atom, changes by −0.95% when squeezed and by +0.92% when stretched, so d ln m/d ln V is 0.47. The net moment changes by −0.017 and +0.018 μB per formula unit."]}, "run_times": {"this_property": ["r²SCAN relaxation in a fixed cell, 5 runs (5 atoms, 864 k-points, spin-polarised): from 11 s (1 step) to 17 s (3 steps) on 16 vCPUs (AMD EPYC), summing to 72 s."]}}